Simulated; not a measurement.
{"formula": "Na3SmBr6", "space_group": "R-3", "property": "Seebeck coefficient against doping and temperature", "of": {"carriers": "electrons"}, "method": {"name": "Boltzmann equation at a constant relaxation time, on HSE06's bands without spin–orbit coupling, as our own script fitted them to its levels and r²SCAN's", "program": "Our DFT code and BoltzTraP2 26.3.1", "known_error": "In our only tests with gaps over 1 eV in r²SCAN, on three oxides and TiCoSb, whose gaps reach 2.2 eV, it fell short of all 14 measured coefficients, typically by a third. Those tests were with spin–orbit coupling."}, "notes": ["BoltzTraP2 interpolated the bands from 112 k-points that symmetry leaves distinct, and misses further points near the edges by about 3 meV.", "Each mass is that of one parabolic band with as many electrons and the same conductivity or Seebeck coefficient.", "The values without an axis are for grains of all orientations side by side.", "While one sign of carrier conducts, the coefficient depends on how the relaxation time changes with energy, and not on its length. The second set of values has scattering in proportion to the density of states, which in doped crystals missed measurements by more, nearly always falling short, and sometimes had the wrong sign.", "Doping only moves the Fermi level in the static crystal's bands, which is crude at 10²¹ per cm³. Phonon drag and polarons are left out, and whether the crystal can be so doped or so heated isn't calculated.", "The remaining notes are on the crystal's structure and ground state.", "Sm is calculated as trivalent, with its 4f electrons held in the core, so their moment and levels are left out. Its PAW file is pslibrary's, regenerated with an added f projector that was set by agreement with VASP.", "Sm's empty 4f level may really lie below the conduction band, and narrow the gap.", "The gap in r²SCAN+rVV10 is usually too narrow, unless a real 4f level lies inside it."], "caution": "Some of these results are doubtful; see the notes after them.", "structure": {"cell": {"a": 7.297, "c": 20.157}, "sites": [["Na", "3a", 0, 0, 0], ["Na", "6c", 0, 0, 0.3116], ["Sm", "3b", 0, 0, 0.5], ["Br", "18f", 0.0137, 0.3646, 0.252]], "relaxed_in": "r²SCAN+rVV10", "starting_structure": "a calculated one from the Open Quantum Materials Database"}, "values": {"net_doping_per_cm3": [1e+18, 1e+19, 1e+20, 1e+21], "seebeck_coefficient_microvolt_per_K": {"300 K": [-733, -535, -337, -142], "600 K": [-788, -589, -391, -192], "900 K": [-814, -616, -417, -217]}, "seebeck_coefficient_with_scattering_by_density_of_states_microvolt_per_K": {"300 K": [-684, -486, -291, -117], "600 K": [-768, -570, -373, -180], "900 K": [-858, -663, -466, -280]}, "seebeck_coefficient_by_axis_microvolt_per_K": {"a": {"300 K": [-743, -544, -346, -150], "600 K": [-794, -595, -397, -197], "900 K": [-818, -619, -421, -221]}, "c": {"300 K": [-708, -509, -311, -116], "600 K": [-767, -569, -370, -172], "900 K": [-800, -601, -403, -204]}}, "conductivity_over_relaxation_time_1e18_per_ohm_m_s": {"300 K": [0.0072, 0.072, 0.71, 6.0], "600 K": [0.0044, 0.043, 0.43, 3.9], "900 K": [0.003, 0.03, 0.3, 2.8]}, "conductivity_over_relaxation_time_by_axis_1e18_per_ohm_m_s": {"a": {"300 K": [0.008, 0.08, 0.79, 7.0], "600 K": [0.0051, 0.051, 0.51, 4.6], "900 K": [0.0036, 0.036, 0.36, 3.3]}, "c": {"300 K": [0.0056, 0.056, 0.55, 4.1], "600 K": [0.0028, 0.028, 0.28, 2.4], "900 K": [0.0018, 0.018, 0.18, 1.6]}}, "fermi_level_above_the_conduction_band_bottom_eV": {"300 K": [-0.17, -0.11, -0.04, 0.02], "600 K": [-0.39, -0.27, -0.15, -0.02], "900 K": [-0.63, -0.45, -0.27, -0.08]}, "conductivity_mass_in_electron_masses": {"300 K": [3.9, 3.9, 4.0, 4.7], "600 K": [6.5, 6.5, 6.5, 7.3], "900 K": [9.3, 9.3, 9.4, 10]}, "seebeck_mass_in_electron_masses": {"300 K": [6.4, 6.4, 6.4, 5.6], "600 K": [4.9, 4.9, 4.8, 4.5], "900 K": [4.0, 4.0, 4.0, 3.7]}, "highest_power_factor_over_relaxation_time_1e10_W_per_m_K2_s": {"300 K": 13, "600 K": 14, "900 K": 13}, "doping_at_that_power_factor_per_cm3": {"300 K": 6e+20, "600 K": 1e+21, "900 K": 1e+21}, "seebeck_coefficient_at_that_power_factor_microvolt_per_K": {"300 K": -187, "600 K": -195, "900 K": -217}, "gap_of_these_bands_eV": 5.58}, "ground_state": {"method": "r²SCAN+rVV10", "program": "our DFT code", "energy_above_hull_meV_per_atom": 38, "magnetic_order_without_4f_moments": "none"}, "notes_on_the_results": {"notes": ["The bands are r²SCAN's, corrected by a fit to HSE06's own levels at 52 k-points. Near the edges the fit misses a point that is left out of it by about 1 meV, on average.", "The bands have a gap of 5.58 eV, against a gap of 4.86 eV in r²SCAN. The 4f electrons of Sm are held in the core. That leaves out their moments, which would scatter the carriers, and their levels, which may lie in the gap and trap them.", "Within 0.3 eV of their bottom, the conduction bands have minima at the zone-boundary point k = (0.5, 0, 0.5) (3 valleys), at the zone-boundary point k = (0, 0.5, 1) (3 valleys, 0.01 eV higher) and at the zone-boundary point k = (0, 0, 1.5) (one valley, 0.17 eV higher). Here k is in the reciprocal axes of the conventional cell. Valleys with a barrier of under 15 meV between them count as one.", "These bands leave out spin–orbit coupling, which our DFT code can't give with the PAW files that we made to hold 4f in the core. It would change the coefficient wherever it splits or moves a band's edge. In VASP's r²SCAN, the bands have a gap of 4.68 eV with it, and a gap of 4.87 eV without.", "The highest power factor is sought among the dopings of 10¹⁷ to 10²¹ per cm³ that give the coefficient the carriers' own sign, and leave the Fermi level within 0.5 eV of the gap. At 900 K it is still rising at one of those limits.", "The remaining notes are on the crystal's structure and ground state.", "Another structure of this formula, one built by analogy with a form of Na₃GdBr₆, in space group R3, lies 13 meV per atom below the crystal."]}, "run_times": {"this_property": ["Our DFT code, r²SCAN single point, 2 runs (10 atoms): 8 s (50 k-points) and 13 s (5×5×5 k-mesh) on 4 vCPUs (Intel Xeon).", "Our DFT code, r²SCAN single point with band energies, 8 runs (10 atoms, 50 k-points): from 7 s (bands at 3 k-points) to 15 s (bands at 47 k-points) on 4 vCPUs (Intel Xeon), summing to 96 s.", "Our DFT code, r²SCAN single point with band energies (10 atoms, 50 k-points, bands at 104 k-points): 5 s on 16 vCPUs (AMD EPYC).", "Gaussian-process model of a hybrid's correction to the bands, 3 runs: 1 to 2 s each on 4 vCPUs (Intel Xeon), summing to 4 s.", "Our DFT code, HSE06 single point with band energies, 2 runs (10 atoms, 16 k-points, light settings): 72 s (bands at 20 k-points) and 2.2 min (bands at 28 k-points) on 16 vCPUs (AMD EPYC).", "BoltzTraP2, band interpolation and Boltzmann transport (10 atoms, 15 bands, 112 irreducible k-points): 5 s on 4 vCPUs (Intel Xeon).", "BoltzTraP2, band interpolation and search for valleys (10 atoms, 15 bands, 112 irreducible k-points): 3 s on 4 vCPUs (Intel Xeon).", "Together these used 64 vCPU-minutes."]}}